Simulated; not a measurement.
{"formula": "InAlN2", "space_group": "Pmc2_1", "property": "phonon-limited carrier mobility", "of": {"carriers": "holes"}, "method": {"name": "Iterated Boltzmann equation with all phonons and electron–phonon matrix elements in PBEsol at the structure given, dipoles and quadrupoles included, on bands that our own script fitted to HSE06's, with spin–orbit coupling in the bands but not in the permittivities", "program": "ABINIT 10.8.3, and our DFT code for HSE06's bands", "known_error": "It leaves out defects, dopants and two-phonon scattering, and in our tests on ten mobilities it gave 0.7 to 3.2 times the measured value, and typically 1.7 times."}, "notes": ["The mobility is the ordered model's. Order can split the bands' edges, and scattering by disorder is left out, so the disordered alloy's may be several times lower.", "The conductivity mass is the harmonic mean over three axes.", "Values without an axis are means over directions.", "The acoustic phonons' share is that of the resistivity's mean over directions, on the coarser mesh of wavevectors.", "The remaining notes are on the crystal's structure and ground state.", "The gap in r²SCAN is typically 20 to 30% too narrow, by our tests."], "structure": {"cell": {"a": 3.294, "b": 5.771, "c": 5.372}, "sites": [["In", "2a", 0, 0.176, 0], ["Al", "2b", 0.5, 0.3394, 0.4984], ["N", "2a", 0, 0.1893, 0.5937], ["N", "2b", 0.5, 0.3659, 0.1484]], "relaxed_in": "r²SCAN", "starting_structure": "an ordered model of a disordered alloy, made by putting other elements into a structure from the Materials Project or the Crystallography Open Database and relaxing it with the learned potential PET-OMat"}, "values": {"drift_mobility_300K_cm2_per_V_s": 43, "drift_mobility_by_axis_300K_cm2_per_V_s": {"a": 94, "b": 17, "c": 17}, "weighted_mobility_300K_cm2_per_V_s": 110, "diffusion_coefficient_300K_cm2_per_s": 1.1, "momentum_relaxation_time_300K_fs": 27, "acoustic_branches_share_of_resistance_to_nearest_5_percent": 25, "conductivity_mass_300K_in_electron_masses": 1.1, "conductivity_mass_by_axis_300K_in_electron_masses": {"a": 0.47, "b": 4.5, "c": 3.0}, "density_of_states_mass_of_all_valleys_300K_in_electron_masses": 1.9, "effective_density_of_states_300K_1e19_per_cm3": 6.6, "modelled_seebeck_coefficient_at_1e18_per_cm3_300K_microvolt_per_K": 530, "modelled_highest_power_factor_300K_microwatt_per_cm_K2": 13, "electronic_permittivity": 5.2, "static_permittivity": 9.9, "highest_phonon_energy_meV": 100}, "ground_state": {"method": "r²SCAN", "program": "our DFT code", "energy_above_hull_meV_per_atom": 39, "magnetic_order": "none"}, "notes_on_the_results": {"notes": ["The holes lie in one valley at Γ. The band's next maximum is 0.52 eV further from the gap, in one valley at the zone-boundary point k = (0.5, 0.5, 0) in the cell's reciprocal vectors.", "The permittivities are PBEsol's, with its gap widened by 1.14 eV, as much as HSE06 widens it between PBEsol's edges. 1/ε∞ − 1/ε₀, together with the polar phonons' energy, sets how strongly those of long wavelength scatter. At shorter wavelengths the scattering keeps more of PBEsol's own screening.", "The Seebeck coefficient and the power factor are from a model with these carriers alone, in which the conductivity is a power of the energy, fitted to the Boltzmann equation's solution. The power factor is the highest within the doping that the model covers, at about 8 × 10¹⁹ per cm³. The model leaves out scattering by dopants, screening by their carriers, and phonon drag. In our tests on 19 samples of seven crystals, within the doping that it covers, the model gave 0.3 to 1.4 times the measured Seebeck coefficients, and typically 0.8 times. It gave 1.2 to 6 times four measured power factors.", "With PBEsol's own bands (conductivity mass 1 mₑ) and electronic permittivity (6.0), the mobility would be about 1.2 times as high. With a third as many wavevectors for the carriers, the mobility is 9% higher, so a finer mesh would probably lower it further. That is for the mean. The coarser mesh gives 100 along a, 17 along b and 18 along c.", "A first run, on a mesh of 50×12×16 wavevectors for the carriers, gave 46 cm²/(V s) as a mean over directions, with 100 along a, 17 along b and 18 along c. Since its power factor was 13 μW/(cm K²), against 18 with a third as many, a second run was made on 74×16×22, and the other numbers here are from that.", "The remaining notes are on the crystal's structure and ground state.", "Another structure of this formula, one from the Materials Project in space group Pna2_1, lies 26 meV per atom below the crystal."]}, "run_times": {"this_property": ["ABINIT, PBEsol search for band valleys with its ground state (8 atoms, bands with spin–orbit coupling): 24 min on 32 vCPUs (AMD EPYC).", "ABINIT, PBEsol DFPT electron–phonon coupling with its ground state and iterative Boltzmann mobilities, 2 runs (8 atoms, 45-point q-mesh, bands with spin–orbit coupling): 2.5 h (k-meshes up to 50×12×16 near the band edge) and 8.7 h (k-meshes up to 74×16×22 near the band edge) on 60 vCPUs."]}}